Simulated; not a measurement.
{"formula": "YNiCuSn", "space_group": "F-43m", "property": "plasma frequency and Fermi velocity", "method": {"name": "r²SCAN", "program": "The DFT code and BoltzTraP2 26.3.1", "known_error": "In our tests on 28 metals, its plasma frequencies missed the measured ones by 13% in the median and were mostly too high, most of all in the magnets Fe and FeSn, at 1.7 and 2.6 times the measured."}, "notes": ["BoltzTraP2 interpolated the bands from 256 irreducible k-points. The sums over the Fermi surface are at 300 K, without spin–orbit coupling. The plasma frequency is Drude's, unscreened. All electrons are taken to have one mean free path λ, which isn't calculated. Correlations that make electrons heavier are left out."], "values": {"plasma_frequency_eV": 3.83, "rms_fermi_velocity_1e5_m_per_s": 5.05, "resistivity_times_mean_free_path_1e-16_ohm_m2": 17.4}, "structure": {"cell": {"a": 6.51}, "sites": [["Y", "4a", 0, 0, 0], ["Ni", "4c", 0.25, 0.25, 0.25], ["Cu", "4d", 0.75, 0.75, 0.75], ["Sn", "4b", 0.5, 0.5, 0.5]], "relaxed_in": "r²SCAN", "starting_structure": "a calculated one from the Open Quantum Materials Database"}, "ground_state": {"method": "r²SCAN", "program": "dft", "energy_above_hull_meV_per_atom": 122, "magnetic_order": "none"}, "notes_on_the_results": {"notes": ["On their own k-mesh, these sums have 0.38 states per eV and atom at the Fermi level."]}, "run_times": {"this_property": ["r²SCAN single point with band energies, 5 runs (4 atoms, 9×9×9 k-mesh): from 8 s (bands at 45 k-points) to 20 s (bands at 320 k-points) on 4 vCPUs (AMD EPYC), summing to 58 s.", "BoltzTraP2, band interpolation and Boltzmann transport, 3 runs (4 atoms, 4 bands): from 7 s (45 irreducible k-points) to 8 s (256 irreducible k-points) on 4 vCPUs (AMD EPYC), summing to 22 s.", "Together these used 5.3 vCPU-minutes."]}}